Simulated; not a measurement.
{"material": "amorphous SiO₂/largely crystalline HfO₂ with an oxide layer of 75% Nb and 25% Mg", "family": "dipole layers between amorphous silica and largely crystalline hafnia", "design": {"dopant": "Mg", "codopant": "Nb", "share": 75}, "added_cations_1e14_per_cm2": {"Mg": 1.81, "Nb": 5.44}, "method": "Learned potentials made this structure. NEP89 quenched the two films, and PET-MAD relaxed them, and then, with every mass set to 25 u, melted the middle of the stack at 5000 K, held it at 3200 K for 4.5 ps, cooled it to 1400 K in 9 ps and then to 100 K, and relaxed it. r²SCAN at 500 eV (PAW, Γ point, dipole correction) then relaxed it for up to 12 steps, towards 0.12 eV/Å. Atoms tagged 0 stayed where the potentials put them, and those tagged 2 moved as one body. The undoped stacks' and crystalline oxides' values were calculated beforehand in the DFT code, with the same PAW files. A threshold shift is the vacuum step of a blank, which is the same stack with a layer of HfO₂, less this stack's.", "check_against_measurements": "This method missed its check: for six elements, differences between mean shifts were 0.32 V off, where 0.25 was allowed and predicting no change gives 0.44. That supports a large change's direction, and not its size. The other quantities are unchecked. No measured shift was compared for Nb.", "limits": "There is no silicon channel, gate metal or fixed charge, and the layer was put at the interface by hand. The potentials have no explicit long-range electrostatics. PET-MAD's energies favour large dipoles more than r²SCAN's do, so it probably exaggerates differences between layers. The slab's free faces can set its gap. The melt's height is fixed by an assumed volume for each oxide, which the added thickness mostly repeats.", "note": "This is one small glass. Its step scatters from glass to glass by 0.6 to 1.2 V, depending on the layer, so only the mean of many is a prediction. A state's shares are as the DFT code divides it among the atoms, and another division would give other shares.", "zero_of_the_shifts": "The blank only adds HfO₂ to HfO₂, which should shift nothing, yet its vacuum step lies 0.26 ± 0.05 V from that of the stack with no layer, for an unknown cause. So the zero of these shifts is unsure by about that much, and those from the blank were mostly more negative than the measured ones. This layer's mean shift is negative from the blank and positive from the stack with no layer, so the calculation doesn't show which way it moves a threshold.", "threshold_shift_of_all_cells_V": {"mean": -0.23, "standard_error": 0.07, "cells": 128, "mean_from_the_stack_with_no_layer": 0.035}, "r2SCAN": {"vacuum_step_hafnia_less_silica_eV": -1.741, "slab_gap_eV": 2.496, "highest_filled_state_shares": {"O": 0.94, "Si": 0.04, "Hf": 0.0, "Nb": 0.0, "Mg": 0.01}, "lowest_empty_state_shares": {"O": 0.31, "Si": 0.01, "Hf": 0.02, "Nb": 0.67, "Mg": 0.0}, "threshold_shift_V": 0.313, "largest_force_left_eV_per_angstrom": 0.107, "dopants": {"Mg": {"effective_coordination_number": 3.81, "oxygen_bond_angstrom": 2.041, "share_of_its_oxygens_on_Si": 0.88, "share_of_its_oxygens_on_Hf": 0.0}, "Nb": {"effective_coordination_number": 4.41, "oxygen_bond_angstrom": 1.912, "share_of_its_oxygens_on_Si": 0.52, "share_of_its_oxygens_on_Hf": 0.28}}, "Si_O_Si_bridges": 39, "oxygens_on_one_Si": 18, "O_O_bonds": 0}, "structure_from_the_learned_potentials": {"cell_angstrom": [10.5, 10.5, 29.0], "elements": "O Si Si Si O O O Si O O O Si Si O Si O Si Si Si O Si O O Si O O O Si Si O O O O O Si O O Si O O Si O O O O Si O O Si O O O O Si O Si O O O Si Si O O Si O O O O O O O O O O O O O O O Hf O O O Hf O O O Hf O O Hf O Hf O O O O Hf O O O Hf O O Hf O O Hf Hf Hf O O O Hf O Hf O O O O O Hf Hf Hf Hf O O O Hf Hf O O Hf O O O Hf Hf Hf O Hf O O O Nb O Mg O Mg O Nb O Nb O O O O O O O Nb O O O O O Nb Nb O", "tags": "0011110000011011100100011010011000111010011111001101010011111000110111101221211111121212122121112112222112212112212122121212211112221222112122211111111111111111111111111", "positions_angstrom": [[3.377, 3.662, 5.735], [4.443, 4.417, 6.719], [6.911, 6.212, 8.967], [1.298, 1.686, 15.595], [2.506, 7.374, 14.637], [7.753, 2.0, 10.825], [4.053, 10.207, 8.184], [3.452, 9.07, 7.181], [10.32, 10.194, 5.548], [0.429, 7.787, 6.832], [9.6, 4.135, 7.046], [1.35, 6.29, 14.951], [4.899, 0.436, 9.417], [0.727, 4.237, 5.091], [7.774, 3.027, 12.151], [0.593, 1.596, 14.147], [1.4, 7.338, 11.111], [1.226, 7.245, 8.18], [0.24, 4.218, 8.165], [4.251, 5.894, 12.871], [5.361, 7.169, 6.663], [0.87, 9.965, 8.003], [9.397, 2.346, 5.058], [5.765, 0.429, 14.931], [1.017, 1.33, 9.607], [4.699, 8.564, 6.276], [6.174, 3.004, 12.531], [9.644, 3.925, 5.459], [10.428, 0.563, 8.678], [4.667, 8.558, 13.571], [9.103, 0.119, 9.502], [4.219, 6.012, 6.596], [7.773, 5.666, 7.691], [6.551, 6.678, 5.671], [9.837, 1.282, 13.219], [6.189, 4.784, 9.52], [10.4, 3.65, 9.673], [0.819, 9.331, 6.503], [5.962, 2.081, 15.014], [2.749, 7.837, 8.018], [1.814, 3.294, 5.938], [7.772, 6.848, 10.114], [9.534, 10.148, 13.503], [6.591, 6.53, 18.373], [1.951, 5.801, 11.309], [5.167, 2.409, 13.618], [6.019, 4.172, 6.326], [0.948, 5.666, 8.276], [7.754, 0.421, 10.385], [6.46, 10.46, 9.505], [9.992, 1.498, 7.425], [0.153, 7.536, 12.091], [1.41, 1.772, 5.527], [5.009, 3.678, 9.519], [2.364, 9.515, 6.052], [7.235, 5.285, 6.181], [3.885, 3.389, 13.614], [5.116, 2.059, 9.42], [0.802, 7.718, 9.664], [0.576, 2.486, 10.629], [8.019, 9.443, 13.218], [4.112, 3.984, 8.243], [5.928, 7.349, 8.191], [10.37, 1.303, 5.844], [4.219, 5.384, 15.873], [8.48, 2.133, 13.383], [1.483, 3.366, 7.536], [7.681, 9.965, 11.726], [4.116, 0.081, 10.821], [10.226, 1.615, 11.694], [4.134, 4.008, 10.866], [8.346, 4.826, 5.065], [8.456, 1.512, 20.283], [3.234, 5.371, 22.125], [10.233, 0.12, 22.122], [1.507, 6.776, 20.302], [6.733, 7.898, 21.935], [5.059, 4.007, 19.497], [1.875, 4.9, 14.18], [3.216, 8.176, 19.831], [4.887, 6.705, 20.226], [1.449, 1.536, 20.137], [2.852, 2.259, 15.561], [10.234, 3.897, 23.51], [10.196, 9.758, 18.372], [8.482, 2.603, 23.882], [8.442, 6.816, 20.258], [1.484, 1.234, 22.404], [10.406, 6.959, 14.691], [4.983, 7.856, 23.89], [3.234, 3.896, 23.507], [9.873, 1.903, 18.262], [4.985, 1.233, 22.404], [10.273, 6.892, 18.438], [1.505, 9.302, 20.077], [1.222, 0.381, 16.471], [3.232, 2.645, 21.921], [8.425, 0.261, 18.6], [4.965, 1.564, 20.287], [1.488, 5.044, 23.941], [3.234, 0.118, 22.119], [8.484, 6.489, 22.422], [1.483, 2.603, 23.875], [6.66, 1.464, 18.363], [1.387, 5.613, 18.601], [8.484, 10.3, 23.938], [10.234, 5.373, 22.129], [6.729, 8.15, 19.782], [10.233, 9.153, 23.517], [1.592, 0.176, 18.47], [1.47, 5.637, 16.447], [4.984, 2.602, 23.876], [10.226, 2.648, 21.923], [8.54, 5.671, 18.567], [4.984, 5.042, 23.94], [10.22, 8.307, 19.869], [10.225, 7.9, 21.936], [8.481, 7.857, 23.897], [8.398, 6.821, 16.666], [6.732, 2.646, 21.922], [6.995, 10.032, 14.337], [8.483, 1.236, 22.407], [6.773, 2.824, 19.799], [4.986, 6.485, 22.418], [6.735, 3.895, 23.51], [6.847, 9.447, 18.192], [5.005, 9.264, 19.934], [8.795, 4.579, 15.213], [5.016, 0.119, 18.309], [3.234, 9.152, 23.514], [6.736, 5.372, 22.127], [1.485, 10.298, 23.935], [10.208, 3.036, 19.862], [4.983, 10.298, 23.936], [1.481, 7.857, 23.889], [8.486, 5.044, 23.942], [4.812, 5.656, 18.43], [3.252, 2.776, 19.745], [6.734, 9.151, 23.516], [3.316, 1.466, 18.282], [1.484, 6.486, 22.418], [6.735, 0.118, 22.122], [3.232, 7.896, 21.933], [8.428, 9.334, 20.119], [8.364, 6.358, 14.98], [3.032, 4.155, 17.843], [0.516, 8.697, 13.637], [1.731, 3.117, 11.563], [8.784, 6.44, 11.638], [8.412, 4.119, 20.063], [4.554, 6.806, 14.343], [3.194, 9.469, 18.216], [2.767, 4.107, 15.92], [2.025, 10.007, 13.201], [8.534, 1.492, 16.258], [8.247, 7.833, 13.366], [10.18, 4.42, 18.22], [1.546, 4.068, 19.943], [0.66, 3.089, 16.185], [5.12, 10.386, 16.266], [2.928, 4.427, 12.166], [3.156, 6.753, 18.326], [6.39, 6.483, 14.717], [4.757, 0.736, 13.525], [2.748, 8.22, 11.419], [7.688, 3.927, 17.648], [9.129, 3.09, 16.678], [3.561, 9.634, 12.394], [8.386, 4.496, 12.056]]}, "structure_after_r2SCAN": {"cell_angstrom": [10.5, 10.5, 29.0], "elements": "O Si Si Si O O O Si O O O Si Si O Si O Si Si Si O Si O O Si O O O Si Si O O O O O Si O O Si O O Si O O O O Si O O Si O O O O Si O Si O O O Si Si O O Si O O O O O O O O O O O O O O O Hf O O O Hf O O O Hf O O Hf O Hf O O O O Hf O O O Hf O O Hf O O Hf Hf Hf O O O Hf O Hf O O O O O Hf Hf Hf Hf O O O Hf Hf O O Hf O O O Hf Hf Hf O Hf O O O Nb O Mg O Mg O Nb O Nb O O O O O O O Nb O O O O O Nb Nb O", "tags": "0011110000011011100100011010011000111010011111001101010011111000110111101221211111121212122121112112222112212112212122121212211112221222112122211111111111111111111111111", "positions_angstrom": [[3.377, 3.662, 5.735], [4.443, 4.417, 6.719], [6.912, 6.228, 8.962], [0.974, 2.042, 15.613], [2.102, 7.689, 14.595], [7.699, 2.128, 10.732], [4.053, 10.207, 8.184], [3.452, 9.07, 7.181], [10.32, 10.194, 5.548], [0.429, 7.787, 6.832], [9.6, 4.135, 7.046], [0.995, 6.56, 14.944], [4.854, 0.487, 9.409], [0.727, 4.237, 5.091], [7.651, 3.154, 12.052], [0.348, 1.892, 14.148], [1.235, 7.445, 11.112], [1.226, 7.245, 8.18], [0.24, 4.218, 8.165], [3.946, 6.056, 12.96], [5.361, 7.169, 6.663], [0.87, 9.965, 8.003], [9.397, 2.346, 5.058], [5.533, 0.63, 14.86], [0.991, 1.327, 9.641], [4.699, 8.564, 6.276], [6.034, 3.123, 12.377], [9.644, 3.925, 5.459], [10.428, 0.563, 8.678], [4.395, 8.756, 13.633], [9.079, 0.168, 9.509], [4.219, 6.012, 6.596], [7.773, 5.666, 7.691], [6.551, 6.678, 5.671], [9.659, 1.428, 13.199], [6.184, 4.806, 9.532], [10.346, 3.647, 9.649], [0.819, 9.331, 6.503], [5.776, 2.273, 14.895], [2.749, 7.837, 8.018], [1.814, 3.294, 5.938], [7.744, 6.914, 10.094], [9.352, 10.308, 13.542], [6.098, 6.968, 18.35], [1.728, 5.899, 11.323], [5.021, 2.553, 13.474], [6.019, 4.172, 6.326], [0.948, 5.666, 8.276], [7.709, 0.538, 10.334], [6.431, 10.568, 9.44], [9.992, 1.498, 7.425], [-0.022, 7.71, 12.065], [1.41, 1.772, 5.527], [4.972, 3.742, 9.547], [2.364, 9.515, 6.052], [7.235, 5.285, 6.181], [3.717, 3.481, 13.464], [5.01, 2.118, 9.533], [0.724, 7.765, 9.622], [0.505, 2.504, 10.622], [7.823, 9.636, 13.219], [4.112, 3.984, 8.243], [5.928, 7.349, 8.191], [10.37, 1.303, 5.844], [3.818, 5.755, 16.033], [8.291, 2.26, 13.313], [1.483, 3.366, 7.536], [7.551, 10.156, 11.718], [4.058, 0.088, 10.783], [10.113, 1.676, 11.682], [4.022, 4.231, 10.802], [8.346, 4.826, 5.065], [7.935, 1.995, 20.259], [2.693, 5.889, 22.139], [9.692, 0.638, 22.136], [0.978, 7.279, 20.317], [6.192, 8.416, 21.949], [4.584, 4.49, 19.482], [1.604, 5.154, 14.282], [2.699, 8.66, 19.829], [4.383, 7.212, 20.223], [0.957, 2.027, 20.178], [2.52, 2.658, 15.59], [9.693, 4.415, 23.525], [9.675, 10.182, 18.362], [7.941, 3.122, 23.896], [7.907, 7.291, 20.258], [0.942, 1.752, 22.418], [10.042, 7.171, 14.622], [4.442, 8.374, 23.904], [2.693, 4.414, 23.521], [9.523, 2.297, 18.314], [4.444, 1.751, 22.419], [9.743, 7.314, 18.482], [0.981, 9.791, 20.085], [0.842, 0.749, 16.489], [2.691, 3.163, 21.935], [7.915, 0.723, 18.562], [4.44, 2.105, 20.349], [0.946, 5.562, 23.955], [2.692, 0.636, 22.133], [7.942, 7.007, 22.436], [0.942, 3.121, 23.889], [6.082, 1.881, 18.381], [0.873, 6.076, 18.646], [7.943, 10.818, 23.952], [9.693, 5.891, 22.143], [6.218, 8.616, 19.778], [9.691, 9.671, 23.531], [1.052, 0.651, 18.513], [1.032, 6.013, 16.484], [4.442, 3.12, 23.891], [9.685, 3.167, 21.938], [8.025, 6.099, 18.58], [4.443, 5.56, 23.954], [9.689, 8.774, 19.876], [9.683, 8.418, 21.95], [7.94, 8.375, 23.911], [8.015, 7.103, 16.62], [6.191, 3.164, 21.936], [6.794, 10.223, 14.345], [7.942, 1.754, 22.421], [6.226, 3.252, 19.814], [4.445, 7.003, 22.432], [6.194, 4.414, 23.524], [6.364, 9.862, 18.158], [4.498, 9.76, 19.883], [8.448, 4.818, 15.181], [4.505, 0.497, 18.187], [2.692, 9.67, 23.528], [6.194, 5.89, 22.141], [0.944, 10.817, 23.95], [9.698, 3.501, 19.881], [4.441, 10.816, 23.95], [0.94, 8.375, 23.903], [7.944, 5.562, 23.956], [4.305, 6.124, 18.427], [2.747, 3.232, 19.777], [6.193, 9.669, 23.53], [2.831, 1.905, 18.317], [0.943, 7.004, 22.433], [6.193, 0.636, 22.136], [2.69, 8.414, 21.947], [7.899, 9.812, 20.116], [8.028, 6.606, 14.948], [2.53, 4.585, 17.978], [0.405, 8.89, 13.609], [1.649, 3.164, 11.548], [8.695, 6.561, 11.654], [7.881, 4.589, 20.043], [4.224, 7.028, 14.404], [2.66, 9.912, 18.194], [2.319, 4.458, 16.072], [1.809, 10.278, 13.075], [8.083, 1.824, 16.434], [7.953, 8.018, 13.335], [9.684, 4.835, 18.188], [0.998, 4.561, 19.998], [0.319, 3.431, 16.221], [4.753, 10.674, 16.165], [2.796, 4.54, 12.1], [2.631, 7.206, 18.354], [6.047, 6.716, 14.733], [4.597, 0.892, 13.414], [2.571, 8.323, 11.459], [7.256, 4.275, 17.621], [8.711, 3.466, 16.723], [3.361, 9.787, 12.363], [8.275, 4.614, 12.003]]}, "run_times": ["melt and quench of 2 cells with the learned potential PET-MAD, 64 runs (169 atoms): 3,470 to 7,090 s each on 4 vCPUs (AMD EPYC, Intel Xeon).", "r²SCAN relaxation, 128 runs (169 atoms): 114 to 1,054 s each on 16 vCPUs (AMD EPYC, Intel Xeon).", "HSE06 single point, 4 runs (169 atoms): 475 to 845 s each on 16 vCPUs (AMD EPYC, Intel Xeon)."]}